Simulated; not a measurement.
{"material": "a (100) superlattice of rutile TiO₂ and ZrO₂, with 7 and 1 planes of cations in turn, stress-free", "wanted": "its permittivity, soft modes and gap, as a capacitor's dielectric", "series": ["a (100) superlattice of rutile TiO₂ and another oxide, with 7 and 1 planes of cations in turn, stress-free: that oxide changes", "a (hkl) superlattice of rutile TiO₂ and ZrO₂, with 7 and 1 planes of cations in turn, stress-free: the layers' plane changes", "a (100) superlattice of rutile TiO₂ and ZrO₂, stress-free: the number of planes of each changes"], "method": "Plane-wave PAW DFT in VASP 6.6.1 (a patched build, r10), at 0 K and without spin, in a neutral periodic cell, Ti₁₄Zr₂O₃₂. It has a cutoff of 600 eV, mostly the GW potentials, a correction for Pulay stress, and 24 k-points, moved a quarter of a step off Γ. The learned potential PET-MAD searched for distortions from 34 shaken starts, and PBEsol relaxed its lowest 2 minima and went on from the lowest. Each functional relaxed the atoms and the lattice itself, and went on downhill wherever a vibration at Γ was unstable, alone or with a strain, whose stiffness was taken from the learned potential. So only distortions with this cell's period were tried. Force constants are by central differences: along all 141 directions in PBEsol, and along the soft and polar ones (47 in r²SCAN+rVV10 and 22 in the LDA) in the others, with PBEsol's between the rest. Optical permittivities and Born charges are by perturbation theory, which VASP doesn't have for meta-GGAs. So each permittivity that is labelled r²SCAN+rVV10 has that functional's structure and forces, but PBEsol's optical part and Born charges on that structure. For fields of 1 MV/cm, the atoms are relaxed at fixed strain under the field's forces on their zero-field Born charges, with the symmetry that the field leaves. Gaps are on a finer mesh through Γ. A hybrid's is for the r²SCAN+rVV10 structure, as PBEsol's gap there plus the hybrid's change from it on a coarse mesh. The dielectric-dependent hybrid is PBE0 with its share of exact exchange set to 1 over PBEsol's mean optical permittivity there.", "definitions": "Permittivities are relative and at fixed strain, for one domain with classical ions at 0 K, and have no part from moving walls, hopping defects or carriers. a, b and c are the conventional axes of the ideal rutile structure, as this cell deforms them. Where it shears them, values along a, b and c are along the three perpendicular directions that lie nearest to them. A mean is a third of the trace. A numerical range is for every force constant being 0.1 eV/Å² stiffer or softer, and a permittivity is given as over a value where a direction that carries a dipole is too flat to resolve. The permittivity between two fields is the change in electric displacement over the change in field, each applied to the relaxed cell. An axis's soft mode is the lowest transverse vibration that gives at least a tenth of the ions' permittivity along it, or else the one that gives most. Where several give about a tenth, a slight change in the forces can change which that is. A negative frequency is an imaginary one. A polar distortion is one that allows a polarisation which the ions on their ideal sites wouldn't, and may be only a dopant's off-centring. Shifts are from the nearest ideal sites, less the anions' mean shift. Their polarisation has no part from the electrons, and includes that of the atoms that move around a dopant or vacancy, which isn't ferroelectricity. Space groups hold within 0.012 Å, and coordinations are Hoppe's effective ones. A cell's framework is the bonds of the cations on Ti's sites, up to 1.3 times each one's mean length. The cell counts as its phase while it keeps most of the ideal framework's bonds, gains few others, and keeps roughly its shape, so it may be tilted, distorted, or rebuilt around a dopant.", "known_errors": ["Against measurements, where the first method is judged by marks that were set beforehand. In these checks alone, a cell with any polar distortion counts as having a 1/ε of 0, since none of the measured crystals is ferroelectric.", "1/ε of rutile, anatase, SnO₂ and GeO₂ at room temperature, in r²SCAN+rVV10, PBEsol and the LDA: 7 values are off by a mean 27%, 31% and 21%, or with signs −23%, −31% and −19% (mark 20%). That misses.", "1/ε of rutile, titanates and BaZrO₃ under 50 K, in r²SCAN+rVV10, PBEsol and the LDA: 6 values are off by a mean 32%, 49% and 31%, or with signs −27%, −49% and −2.7% (mark 20%). That misses.", "1/ε between undoped oxides or their axes, in r²SCAN+rVV10, PBEsol and the LDA: 20 changes are off by 23%, 24% and 26% of their mean size (mark 50%); the sign is right in 20, 20 and 20 of 20 (mark 80%). That passes. Scored again afterwards, with each polar cell's own permittivity: 20 changes are off by 24%, 26% and 26% of their mean size; the sign is right in 20, 19 and 20 of 20.", "SrTiO₃'s permittivity between ±1 MV/cm at room temperature, from a fit that is probably extrapolated, and which of two directions in rutile a field lowers more, in r²SCAN+rVV10, PBEsol and the LDA: 1 value is off by 39%, 54% and 17%, or with signs 39%, 54% and 17% (mark 30%); the sign is right in 1, 1 and 1 of 1 (mark 100%). That misses.", "Undoped oxides' soft modes at room temperature, in r²SCAN+rVV10, PBEsol and the LDA: 11 values are off by a mean 17%, 27% and 15%, or with signs −14%, −27% and −9% (mark 15%). That misses.", "Undoped oxides' lattice constants at room temperature, in r²SCAN+rVV10, PBEsol and the LDA: 12 values are off by a mean 0.2%, 0.3% and 1.2%, or with signs −0.2%, −0.3% and −1.2% (mark 0.5%). That passes.", "Undoped oxides' optical permittivity, which for the first method is PBEsol's on its structure, in r²SCAN+rVV10, PBEsol and the LDA: 7 values are off by a mean 15%, 16% and 15%, or with signs 15%, 16% and 15% (mark 10%). That misses.", "Undoped oxides' gaps, mostly optical ones, in HSE06, the dielectric-dependent hybrid, r²SCAN+rVV10, PBEsol and the LDA: 18 values are off by a mean 8%, 6%, 29%, 42% and 40%, or with signs −2.6%, 3.0%, −29%, −42% and −40% (mark 10%); 11 changes are off by 38%, 20%, 38%, 48% and 43% of their mean size (mark 50%); the sign is right in 10, 11, 10, 9 and 10 of 11 (mark 80%). That passes.", "No superlattice has a check against measurements.", "Undoped rutile TiO₂ is much too soft here. Its permittivity in r²SCAN+rVV10 is about 270 along a and 440 along c, against a measured 90 and 167 at room temperature, and 115 and 251 at 4 K (Samara and Peercy). So it probably turns polar too readily with strain or dopants. In PBEsol even the stress-free crystal distorts, by its vibration at (½, ½, ¼), which the real one doesn't.", "A ferroelectric cell's permittivity is that of one frozen domain. So a dopant or strain that makes it more polar can lower it here, and yet raise it at room temperature, by bringing the Curie point nearer. No such permittivity has a check against measurements.", "A finer k-mesh moved a soft mode's force constant by up to 0.1 eV/Å² in rutile, anatase and SrTiO₃, which is about 3% of a permittivity of 100, and 30% of one of 1,000. Equivalent axes can differ by as much. Four cases were repeated whole on finer meshes, which moved their gaps by under 1%.", "In the first 63 repeats in Quantum ESPRESSO, with other potentials, PBEsol's 1/ε differed by a median 3%. Soft crystals differed more: KTaO₃'s permittivity was about 330 here and 2,500 there, and BaO's 109 and 75.", "The learned potential slightly favours polar forms. Of the first 135 cells that were searched again from another seed, two ended lower, by 1 and 4 meV per formula unit. "], "doubts": ["Some of these results are doubtful; see the notes after them."], "static_permittivity_normal_to_the_layers": {"PBEsol": 129}, "mean_static_permittivity": {"PBEsol": 159}, "optical_permittivity_along_a_b_c": {"PBEsol": [6.93, 6.97, 7.97]}, "normal to the layers": {"static_permittivity's_numerical_range": {"PBEsol": [124, 134]}, "permittivity_between_fields_of_±1_MV_per_cm": {"PBEsol": 133}, "polarisation_gained_in_each_field_uC_per_cm2": {"PBEsol": [11.73, 11.73]}, "energy_stored_in_each_field_J_per_cm3": {"PBEsol": [5.96, 5.96]}}, "soft_mode_along_a_b_c_per_cm": {"PBEsol": [132, 132, 95]}, "its_share_of_the_ions'_permittivity": {"PBEsol": [0.19, 0.53, 0.21]}, "the_cell's_lowest_and_highest_optical_vibration_per_cm": {"PBEsol": [56, 800]}, "gap_eV": {"PBEsol": 2.0, "HSE06": 3.48, "dielectric-dependent hybrid": 3.11}, "dielectric-dependent_hybrid's_share_of_exact_exchange": 0.132, "space_group": {"r²SCAN+rVV10": "P2, with a polar distortion", "PBEsol": "P2, with a polar distortion", "LDA": "P2/m"}, "a_b_c_A": {"PBEsol": [4.628, 4.619, 2.991]}, "angles_deg": {"PBEsol": [90.0, 90.0, 90.1]}, "volume_per_formula_unit_A3": {"PBEsol": 31.96}, "mean_polar_shift_of_Ti_along_a_b_c_A": {"PBEsol": [0.0, 0.0, -0.096]}, "polarisation_of_the_ions'_shifts_by_formal_charges_uC_per_cm2": {"PBEsol": 16.9}, "changes": {"from": "rutile TiO₂, stress-free", "1000 over the mean static permittivity": {"PBEsol": 4.2, "methods_agree_on_the_sign": "no"}, "the gap, in eV": {"PBEsol": 0.13, "HSE06": 0.08, "dielectric-dependent hybrid": 0.11, "methods_agree_on_the_sign": "yes"}}, "notes_on_the_results": {"doubts": ["The cell has a polar distortion in r²SCAN+rVV10 and PBEsol but not in the LDA, so their static permittivities lie on opposite sides of a polar instability.", "In r²SCAN+rVV10 and PBEsol the cell is polar, so its permittivity may be a frozen ferroelectric's, and far from that at room temperature."]}, "run_times": ["a search with the learned potential PET-MAD (48 atoms): 397 s on 16 vCPUs (AMD EPYC).", "PBEsol relaxation in VASP, 4 runs (48 atoms): 1,110 to 1,862 s each on 32 vCPUs (AMD EPYC, Intel Xeon).", "PBEsol forces on displaced atoms in VASP, 20 runs (48 atoms): 1,031 to 3,457 s each on 32 vCPUs (AMD EPYC, Intel Xeon).", "r²SCAN+rVV10 relaxation in VASP, 3 runs (48 atoms): 2,368 to 6,297 s each on 32 vCPUs (AMD EPYC).", "PBEsol permittivity and Born charges by perturbation theory in VASP, 2 runs (48 atoms): 8,353 to 13,218 s each on 32 vCPUs (AMD EPYC).", "r²SCAN+rVV10 forces on displaced atoms in VASP, 23 runs (48 atoms): 1,694 to 2,811 s each on 32 vCPUs (AMD EPYC, Intel Xeon).", "r²SCAN+rVV10 relaxation under constant forces in VASP, 2 runs (48 atoms): 4,835 to 5,466 s each on 32 vCPUs (AMD EPYC).", "r²SCAN+rVV10 levels on a fine mesh in VASP (48 atoms): 1,317 s on 32 vCPUs (AMD EPYC).", "PBEsol relaxation under constant forces in VASP (48 atoms): 1,998 s on 32 vCPUs (AMD EPYC).", "PBEsol levels on a fine mesh in VASP, 2 runs (48 atoms): 490 to 622 s each on 32 vCPUs (AMD EPYC).", "LDA relaxation in VASP, 2 runs (48 atoms): 1,713 to 2,258 s each on 32 vCPUs (AMD EPYC).", "LDA forces on displaced atoms in VASP, 6 runs (48 atoms): 1,038 to 2,587 s each on 32 vCPUs (AMD EPYC).", "LDA permittivity and Born charges by perturbation theory in VASP (48 atoms): 14,272 s on 32 vCPUs (Intel Xeon).", "LDA relaxation under constant forces in VASP (48 atoms): 1,425 s on 32 vCPUs (Intel Xeon).", "LDA levels on a fine mesh in VASP (48 atoms): 793 s on 32 vCPUs (AMD EPYC).", "HSE06 single point in VASP (48 atoms): 2,429 s on 32 vCPUs (AMD EPYC).", "dielectric-dependent hybrid single point in VASP (48 atoms): 2,548 s on 32 vCPUs (AMD EPYC)."]}